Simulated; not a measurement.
{"title": "On fluorinated bixbyite Y₂O₃(111), with 3.1 F per nm², one Y atom takes 1 OCH₃ in exchange for the surface's halide", "sort": "ligand exchange", "process": "A model of a step in thermal atomic layer etching. Materials and reagents are varied systematically, so this pair needn't be a known or workable etch.", "surface": "fluorinated bixbyite Y₂O₃(111), with 3.1 F per nm². The reacting atom is one of the top Y atoms, chosen for its bonds to F. It starts with 3 O and 3 F as neighbours, of which no F is terminal.", "notation": "Each energy is that of its equation's right side less the left, so it's negative where energy is released. What isn't in square brackets is a gas.", "series": [{"series": "On fluorides and fluorinated surfaces, a metal atom takes 1 OCH₃ in exchange for the surface's halide", "what_changes": "the surface", "here": "fluorinated bixbyite Y₂O₃(111), with 3.1 F per nm²"}, {"series": "On fluorinated bixbyite Y₂O₃(111), with 3.1 F per nm², one Y atom takes 1 of an anionic ligand in exchange for the surface's halide", "what_changes": "the ligand", "here": "OCH₃"}, {"series": "On fluorinated bixbyite Y₂O₃(111), with 3.1 F per nm², one Y atom takes one OCH₃ after another", "what_changes": "their number", "here": 1}], "method": {"slab": "The slab was cut from the bulk crystal, with 3 trilayers, of which the lowest is held. Some of the top layer's O were each exchanged for two F, at places that were sought with the learned potential PET-MAD and ranked in r²SCAN+rVV10. Its back has the same ending, which is held too. For this record DFT relaxed all but the 43 held atoms of the slab's 126 (Y₄₈O₆₆F₁₂), in a periodic cell of 14.97 by 14.97 Å at 120° (1.94 nm²) that is 27.5 Å high.", "dft": "Plane-wave PAW DFT in our DFT code, with a cutoff of 570 eV (around which the plane waves fade out), the Γ point alone, Gaussian smearing of 0.02 eV and a dipole correction. Each gas is one molecule in a box, at the same cutoff. Structures were converged on r²SCAN+rVV10's own forces, to 0.03 eV/Å unless a doubt says otherwise, by our optimiser, in which a learned potential only chooses the next point. Each energy is then a single point with a search for lower electronic states, magnetic ones included. The values in HSE06-D3(BJ), rev-vdW-DF2, RPBE and ωB97M-V are such single points on r²SCAN+rVV10's structures, and not those methods' own minima or saddles. RPBE has no dispersion term, so can put a state that dispersion binds, as it does a large adsorbed molecule, far too high.", "search": "Each changed surface was searched with the potential PET-MAD-S 1.6, learned from r²SCAN without spin, with D3(BJ) added, in 144 to 528 relaxations from random starts, short hot dynamics, ligands placed anew and hops of anions. Only forms in which every ligand is whole and bonded to the reacting atom, and no other metal atom has moved by over 1.6 Å, were counted. Those counts include a deeper search, from new starts and with more moves of anions, for the surface without its Y atom and 3 F. The vacancy was also searched without the limit on moves, which found nothing over 0.1 eV below the given form. More starts were then made from these states' forms and their relatives' (with other ligands, or more or fewer, on this slab or a like one), and most were first relaxed and ranked with a second learned potential. Such a start led DFT to the given form of [the surface without its Y atom and 3 F]. This record's counts and times leave out that ranking, and the starts that weren't kept. Molecules' shapes and spins were searched with the learned potential OrbMol-v2. DFT relaxed the lowest one or few of each, and its own lowest is given. A lower form may exist."}, "known_errors": ["This sort missed our check against the temperatures at which chlorosilanes and TiCl₄ begin to etch fluoride powders, which tests only an order. Over 17 cases, the energy of an atom's whole removal from one flat face in r²SCAN+rVV10 put 28 of 38 like pairs (74%) in the measured order, where the mark was 75% and chance gives 50%. Those cases rest on seven slabs, and no other ligand or sort of surface was tested.", "A search with twice the effort and another seed led DFT to a form of one of the changed surfaces over 0.1 eV lower in 11 of 46 repeated cases (by up to 1.33 eV). Those repeats were made without any deeper search. On halides, slabs with 1.5 to 2.1 times the atoms changed 12 cases' energies by 0.076 eV on average (2.1% of their mean size), and by at most 0.22. VASP, on the same structures and where it found the same total moments, changed 26 cases' energies by 0.035 eV on average (1.3% of their mean size), and by at most 0.18. A finer k-mesh changed 24 cases' energies by 0.007 eV on average (0.2% of their mean size), and by at most 0.08.", "With two or more ligands on the atom, one search alone can miss a far lower form. ", "Molecules and crystals passed our check of the changes between like cases, against measured or tabulated enthalpies, which include the vibrations that these energies lack. r²SCAN+rVV10's mean errors, with their shares of the enthalpies' mean size, were 0.17 eV (5%) for 19 sublimations of halides, 0.10 eV (9%) for 13 gaseous dimers and adducts, 0.31 eV (33%) for 9 gas reactions that each exchange two to four F for Cl (half of it from InF₃ alone) and 0.33 eV (35%) for 4 reactions that form gaseous acetylacetonates. In the first two groups its values mostly lie above the enthalpies. On r²SCAN+rVV10's structures the four shares were 4, 8, 50 and 52% in HSE06-D3(BJ); 11, 10, 39 and 46% in rev-vdW-DF2; 43, 42, 41 and 53% in RPBE; 4, 5, 35 and 24% in ωB97M-V.", "Energies are electronic ones, extrapolated to no smearing, with no zero-point, thermal or entropy terms and no spin–orbit coupling. They hold for this slab and coverage, and the slab's size wasn't varied for this case.", "These are differences between minima. No barrier was calculated, nor any decomposition of the ligands, and each gas is the one written molecule, though some would condense or form larger ones."], "values": [{"quantity": "energy to take up the last ligand from its acid", "definition": "[the starting surface] + CH₃OH → [the surface with 1 OCH₃ on its Y atom and 1 F fewer] + HF", "eV": {"r²SCAN+rVV10": 0.56, "HSE06-D3(BJ)": 0.47, "rev-vdW-DF2": 0.51, "RPBE": 0.74, "ωB97M-V": 0.51}, "agreement": "The 4 methods with dispersion agree on the sign, and span 0.09 eV, or 16% of r²SCAN+rVV10's value. RPBE, without dispersion, has the same sign as r²SCAN+rVV10."}, {"quantity": "energy for the atom to leave with its ligands", "definition": "[the surface with 1 OCH₃ on its Y atom and 1 F fewer] → [the surface without its Y atom and 3 F] + YF₂(OCH₃)", "eV": {"r²SCAN+rVV10": 8.57, "HSE06-D3(BJ)": 8.37, "rev-vdW-DF2": 7.7, "RPBE": 5.69, "ωB97M-V": 8.87}, "agreement": "The 4 methods with dispersion agree on the sign, and span 1.17 eV, or 14% of r²SCAN+rVV10's value. RPBE, without dispersion, has the same sign as r²SCAN+rVV10."}, {"quantity": "energy for the atom to leave as its plain halide", "definition": "[the starting surface] → [the surface without its Y atom and 3 F] + YF₃", "eV": {"r²SCAN+rVV10": 8.57, "HSE06-D3(BJ)": 8.31, "rev-vdW-DF2": 7.67, "RPBE": 5.84, "ωB97M-V": 8.84}, "agreement": "The 4 methods with dispersion agree on the sign, and span 1.17 eV, or 14% of r²SCAN+rVV10's value. RPBE, without dispersion, has the same sign as r²SCAN+rVV10."}, {"quantity": "energy of the whole removal from this site", "definition": "[the starting surface] + CH₃OH → [the surface without its Y atom and 3 F] + YF₂(OCH₃) + HF", "eV": {"r²SCAN+rVV10": 9.13, "HSE06-D3(BJ)": 8.83, "rev-vdW-DF2": 8.21, "RPBE": 6.43, "ωB97M-V": 9.39}, "agreement": "The 4 methods with dispersion agree on the sign, and span 1.18 eV, or 13% of r²SCAN+rVV10's value. RPBE, without dispersion, has the same sign as r²SCAN+rVV10."}, {"quantity": "energy to take up the last ligand from another reagent", "definition": "[the starting surface] + Si(CH₃)₃(OCH₃) → [the surface with 1 OCH₃ on its Y atom and 1 F fewer] + SiF(CH₃)₃", "eV": {"r²SCAN+rVV10": 0.02, "HSE06-D3(BJ)": -0.04, "rev-vdW-DF2": 0.0, "RPBE": 0.12, "ωB97M-V": 0.0}, "agreement": "The 4 methods with dispersion lie on both sides of zero, and span 0.06 eV."}, {"quantity": "energy of the whole removal from this site by that reagent", "definition": "[the starting surface] + Si(CH₃)₃(OCH₃) → [the surface without its Y atom and 3 F] + YF₂(OCH₃) + SiF(CH₃)₃", "eV": {"r²SCAN+rVV10": 8.58, "HSE06-D3(BJ)": 8.32, "rev-vdW-DF2": 7.7, "RPBE": 5.81, "ωB97M-V": 8.87}, "agreement": "The 4 methods with dispersion agree on the sign, and span 1.17 eV, or 14% of r²SCAN+rVV10's value. RPBE, without dispersion, has the same sign as r²SCAN+rVV10."}], "states": {"about": "All of these are r²SCAN+rVV10's, unless a key names another method. An atom's number is its place in the cell, and a bonded neighbour is any atom within about 1.3 times the sum of the covalent radii. A slab's gap and edges are those of the whole thin slab at its k-points, surface states and underside included, so they aren't the material's own. Where a molecule has no bound empty level, its LUMO is a state of its box. The dipole is the whole cell's, and is positive where its positive end is on top. Numbers differ from state to state. Positions are those of the reacting atom, its ligands and their bonded neighbours, or of the atoms around a vacancy, with the vacuum along +z.", "each": [{"state": "the starting surface", "formula": "Y₄₈O₆₆F₁₂", "bonded_neighbours_Å": {"Y102": "O86 2.19, O85 2.19, O84 2.19, F121 2.33, F123 2.33, F122 2.33"}, "bonds_that_tie_it_to_the_surface_Å": {"Y102": [2.19, 2.19, 2.19, 2.33, 2.33, 2.33]}, "bader_charges_e": {"Y102": 2.26}, "gap_eV": {"r²SCAN+rVV10": 4.25, "HSE06-D3(BJ)": 5.17}, "band_edges_from_the_vacuum_eV": {"r²SCAN+rVV10": {"highest_filled": -6.06, "lowest_empty": -1.8}, "HSE06-D3(BJ)": {"highest_filled": -6.75, "lowest_empty": -1.59}}, "dipole_e_Å": 0.07, "positions_Å": "O84 9.13 14.06 12.33; O85 7.61 10.98 12.33; O86 5.71 13.84 12.33; Y102 7.48 12.96 13.26; F121 7.43 14.99 14.40; F122 9.27 11.99 14.40; F123 5.75 11.90 14.40"}, {"state": "the surface with 1 OCH₃ on its Y atom and 1 F fewer", "formula": "Y₄₈CH₃O₆₇F₁₁", "bonded_neighbours_Å": {"Y102": "O84 2.18, O86 2.19, O85 2.20, O126 2.37, F122 2.34, F121 2.34"}, "bonds_that_tie_it_to_the_surface_Å": {"Y102": [2.18, 2.19, 2.2, 2.34, 2.34]}, "ligands'_bonds_to_metal_atoms_Å": ["OCH₃: O126–Y101 2.44, O126–Y102 2.37, O126–Y111 2.47"], "rise_from_its_starting_place_Å": 0.0, "bader_charges_e": {"Y102": 2.24, "O126": -1.31, "sum over the ligands": -0.79}, "gap_eV": {"r²SCAN+rVV10": 4.24, "HSE06-D3(BJ)": 5.15}, "band_edges_from_the_vacuum_eV": {"r²SCAN+rVV10": {"highest_filled": -5.9, "lowest_empty": -1.67}, "HSE06-D3(BJ)": {"highest_filled": -6.6, "lowest_empty": -1.45}}, "dipole_e_Å": 0.23, "positions_Å": "O84 9.12 14.07 12.32; O85 7.61 10.97 12.33; O86 5.70 13.84 12.32; Y101 5.73 16.12 13.20; Y102 7.48 12.97 13.25; Y111 9.43 16.04 13.55; F121 9.27 11.99 14.40; F122 5.75 11.90 14.41; O126 7.43 14.98 14.52; C127 7.15 15.06 15.92; H128 7.48 14.15 16.44; H129 7.65 15.92 16.37; H130 6.07 15.17 16.09"}, {"state": "CH₃OH", "formula": "CH₄O", "bonded_neighbours_Å": {"H1": "O2 0.96"}, "bader_charges_e": {"H1": 0.56, "O2": -1.11}}, {"state": "HF", "formula": "HF", "bonded_neighbours_Å": {"H1": "F2 0.92"}, "bader_charges_e": {"H1": 0.72, "F2": -0.72}}, {"state": "the surface without its Y atom and 3 F", "formula": "Y₄₇O₆₆F₉", "other_starts_relaxed_by_dft_lie_higher_by_eV": [0.17, 0.38, 0.61], "bonded_neighbours_Å": {"O85": "Y109 2.07, Y61 2.15, Y99 2.30", "O84": "Y110 2.07, Y59 2.15, Y100 2.30", "O86": "Y108 2.07, Y60 2.15, Y101 2.31", "F121": "Y109 2.23, Y100 2.24", "F122": "Y108 2.23, Y99 2.24", "F120": "Y110 2.23, Y101 2.24", "Y110": "O84 2.07, O117 2.23, O88 2.24, O92 2.28, F120 2.23", "Y108": "O86 2.07, O119 2.23, O89 2.23, O90 2.28, F122 2.23"}, "gap_eV": {"r²SCAN+rVV10": 3.64, "HSE06-D3(BJ)": 4.48}, "dipole_e_Å": 0.29, "positions_Å": "O84 9.35 14.15 12.23; O85 7.58 10.74 12.23; O86 5.52 13.98 12.23; Y108 4.05 13.18 13.46; Y110 9.39 15.81 13.46; F120 7.50 15.48 14.60; F121 9.66 11.68 14.60; F122 5.29 11.71 14.60"}, {"state": "YF₂(OCH₃)", "formula": "YCH₃OF₂", "bonded_neighbours_Å": {"Y1": "F3 2.01, F2 2.01, O4 2.01"}, "bader_charges_e": {"Y1": 2.29, "F2": -0.78, "F3": -0.78, "O4": -1.3}, "homo_lumo_gap_eV": {"r²SCAN+rVV10": 4.46, "HSE06-D3(BJ)": 5.21}, "positions_Å": "Y1 7.52 7.41 8.20; F2 8.09 7.01 6.32; F3 6.10 6.29 9.07; O4 8.41 8.89 9.23; C5 9.02 9.92 9.95; H6 9.90 9.54 10.49; H7 9.35 10.72 9.28; H8 8.34 10.35 10.69"}, {"state": "YF₃", "formula": "YF₃", "bonded_neighbours_Å": {"Y1": "F2 1.99, F4 1.99, F3 1.99"}, "bader_charges_e": {"Y1": 2.32, "F4": -0.77}}, {"state": "Si(CH₃)₃(OCH₃)", "formula": "SiC₄H₁₂O", "bonded_neighbours_Å": {"Si1": "O14 1.65, C6 1.86, C10 1.87, C2 1.87"}, "bader_charges_e": {"Si1": 3.05, "C10": -0.73, "O14": -1.42}}, {"state": "SiF(CH₃)₃", "formula": "SiC₃H₉F", "bonded_neighbours_Å": {"Si1": "F2 1.61, C11 1.86, C3 1.86, C7 1.86"}, "bader_charges_e": {"Si1": 3.06, "F2": -0.88, "C11": -0.75}}]}, "run_times": ["r²SCAN+rVV10 relaxation in our DFT code, with the learned potential PET-MAD choosing the steps, 8 runs (122 to 130 atoms): 54 to 273 s each on 16 vCPUs (AMD EPYC, AMD EPYC 9755, Intel Xeon).", "r²SCAN+rVV10 single point in our DFT code, with a search for lower electronic states, 8 runs (122 to 130 atoms): 121 to 368 s each on 16 vCPUs (AMD EPYC, AMD EPYC 9755, Intel Xeon, Intel Xeon Platinum 8488C).", "search for low forms with the learned potential PET-MAD and D3(BJ), 5 runs (122 to 130 atoms): 1,302 to 2,881 s each on 16 vCPUs (AMD EPYC, Intel Xeon).", "search for low forms with the learned potential PET-MAD and D3(BJ) (126 atoms): 2,419 s on 32 vCPUs (AMD EPYC).", "rev-vdW-DF2 single point in our DFT code, with a search for lower electronic states, 3 runs (122 to 130 atoms): 57 to 230 s each on 16 vCPUs (AMD EPYC, AMD EPYC 9755, Intel Xeon).", "RPBE single point in our DFT code, with a search for lower electronic states, 3 runs (122 to 130 atoms): 89 to 126 s each on 16 vCPUs (AMD EPYC 9755, Intel Xeon).", "HSE06-D3(BJ) single point in our DFT code, with a search for lower electronic states (126 atoms): 28 s on one H200.", "ωB97M-V single point in our DFT code, with a search for lower electronic states (126 atoms): 46 s on one H200.", "HSE06-D3(BJ) single point in our DFT code, with a search for lower electronic states (130 atoms): 1,556 s on 16 vCPUs (Intel Xeon).", "a run of our DFT code that needed more memory (130 atoms): 1,227 s on 16 vCPUs (AMD EPYC).", "ωB97M-V single point in our DFT code, with a search for lower electronic states, 2 runs (122 to 130 atoms): 58 s each on one H100.", "search for a molecule's low forms with the learned potential OrbMol-v2, 6 runs (2 to 18 atoms): 9 to 34 s each on 8 vCPUs (AMD EPYC, Intel Xeon).", "r²SCAN+rVV10 relaxation of a molecule in our DFT code, with the learned potential OrbMol-v2 choosing the steps, 6 runs (2 to 18 atoms): 12 to 25 s each on 16 vCPUs (AMD EPYC).", "r²SCAN+rVV10 single point of a molecule in our DFT code, with a search for lower electronic states, 6 runs (2 to 18 atoms): 32 to 64 s each on 8 vCPUs (AMD EPYC).", "rev-vdW-DF2 single point of a molecule in our DFT code, with a search for lower electronic states, 6 runs (2 to 18 atoms): 18 to 117 s each on 8 vCPUs (AMD EPYC, Intel Xeon).", "RPBE single point of a molecule in our DFT code, with a search for lower electronic states, 6 runs (2 to 18 atoms): 9 to 96 s each on 8 vCPUs (AMD EPYC, Intel Xeon).", "HSE06-D3(BJ) single point of a molecule in our DFT code, with a search for lower electronic states, 4 runs (2 to 14 atoms): 19 to 38 s each on 8 vCPUs (AMD EPYC).", "ωB97M-V single point of a molecule in our DFT code, with a search for lower electronic states, 3 runs (2 to 6 atoms): 66 to 103 s each on 8 vCPUs (AMD EPYC).", "HSE06-D3(BJ) single point in our DFT code, with a search for lower electronic states (122 atoms): 22 s on one H100.", "HSE06-D3(BJ) single point of a molecule in our DFT code, with a search for lower electronic states (8 atoms): 56 s on 16 vCPUs (Intel Xeon).", "ωB97M-V single point of a molecule in our DFT code, with a search for lower electronic states (8 atoms): 103 s on 16 vCPUs (AMD EPYC).", "HSE06-D3(BJ) single point of a molecule in our DFT code, with a search for lower electronic states (18 atoms): 10 s on one H200.", "ωB97M-V single point of a molecule in our DFT code, with a search for lower electronic states, 2 runs (14 to 18 atoms): 18 to 20 s each on one H200.", "a run of our DFT code that needed more memory (14 atoms): 55 s on 8 vCPUs (AMD EPYC)."]}